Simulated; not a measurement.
{"material": "amorphous Ba₀.₇Sr₀.₃O₁ on GaN", "family": "amorphous insulators on GaN and silicon carbide", "design": {"channel": "GaN", "host": "Ba", "guest": "Sr", "share": 0.3, "nitrogen": 0}, "what": "one cell of amorphous Ba₀.₇Sr₀.₃O₁", "formula": "Ba32Sr14O46", "method": "Quenched from the melt with the learned potential PET-MAD, which also gave the vibrations, and relaxed with its cell in r²SCAN (our DFT code). The gap with vibrations is from one snapshot, so its difference from the gap at rest is noisy. A gap is at Γ. It passes over one filled level for every 20 anions, and up to as many empty ones that are spread over fewer than ten atoms. Our DFT code is version 0.2.0, and VASP is version 6.6.1, in our patched build r10. PET-MAD gives forces in two ways, as the gradient of its energy and by a quicker direct prediction, which needn't agree with it. This cell was quenched with the gradient, and the glasses in the method's own check against measurements with the direct forces. The optical permittivity is from r²SCAN in VASP.", "check_against_measurements": {"summary": "Barriers for holes were compared with 18 photoemission values from three groups, mostly of simple oxides on GaN. A change of insulator within one group's values was 0.63 eV off, against 1.03 eV for predicting no change, but among the metal oxides alone it was hardly better than predicting no change. Barriers for electrons failed the same check (1.6 eV off, no better than no change), and oxynitrides, the interface's own dipole and the other properties are unchecked.", "properties": {"barrier for holes": {"bar": "missed, with an error in a change of 0.63 eV, where 0.5 was allowed and predicting no change gives 1.03", "least_change_taken_as_resolved": "0.65 eV"}}, "failed": {"barrier for electrons": "an error in a change of 1.63 eV, against a bar of 0.50 and 1.60 for predicting no change"}}, "known_limit": "Against 12 measured cases on GaN and SiC, ten of this method's conduction edges were within about 0.8 eV, as often high as low. MgO's was about 3 eV too low, and that of an oxide of Al and Ti 1.5 eV too high. So a change in the barrier for electrons between insulators was no better than predicting none.", "caveats": ["By our own rule, a cell is partly crystallised if its cations' strongest Bragg peak is over half a perfect crystal's. Glassy ones have 0.15 to 0.4 of it, and some lie between.", "The hybrid's gaps of these glasses can miss those of real films by about 2 eV either way. Silica's is 9.9 eV against a measured 8.9 (Afanas'ev and Stesmans, 2000), and MgO's barriers on GaN are 2.3 eV for holes and 0.1 for electrons, against a measured 1.2 and 2.8 (Supardan and colleagues, 2019)."], "quench_ps": 13.8, "partly_crystallised": false, "density_g_cm3": 5.287, "optical_permittivity_zz": 3.847, "gap_ev": {"r2scan": 2.632, "hse06": 3.489, "dielectric_dependent_pbe0": 4.289, "dielectric_dependent_pbe0_with_vibrations": 4.109}, "cations": {"Ba": {"anions_around": 4.969, "median_bond_angstrom": 2.683}, "Sr": {"anions_around": 5.0, "median_bond_angstrom": 2.498}}, "largest_force_left_ev_angstrom": 0.102, "structure_from_learned_potential": {"lattice_angstrom": [[12.896, 0.0, 0.0], [0.0, 12.896, 0.0], [0.0, 0.0, 12.896]], "sites_fractional": [["Ba", 0.5858, 0.4362, 0.8076], ["Sr", 0.8291, 0.3547, 0.7323], ["Ba", 0.3634, 0.0276, 0.123], ["Ba", 0.0221, 0.339, 0.9432], ["Sr", 0.7983, 0.6239, 0.7271], ["Ba", 0.3777, 0.6181, 0.6919], ["Ba", 0.1028, 0.349, 0.6733], ["Ba", 0.0866, 0.5323, 0.1963], ["O", 0.9054, 0.4687, 0.8608], ["Ba", 0.2936, 0.8495, 0.633], ["O", 0.9496, 0.2275, 0.7976], ["O", 0.6886, 0.2665, 0.8203], ["Ba", 0.4691, 0.3225, 0.5618], ["Sr", 0.6195, 0.4928, 0.078], ["O", 0.6868, 0.4926, 0.639], ["O", 0.0761, 0.126, 0.3217], ["O", 0.1036, 0.5131, 0.3867], ["Ba", 0.9769, 0.858, 0.9989], ["O", 0.4216, 0.8289, 0.7842], ["Sr", 0.4541, 0.0135, 0.8172], ["Ba", 0.8995, 0.058, 0.236], ["O", 0.2846, 0.9931, 0.4718], ["Ba", 0.0163, 0.8223, 0.7033], ["O", 0.8332, 0.2551, 0.3263], ["O", 0.6067, 0.6879, 0.1339], ["Sr", 0.7981, 0.1549, 0.4806], ["Sr", 0.2644, 0.1124, 0.6312], ["O", 0.9999, 0.8772, 0.2216], ["Ba", 0.6382, 0.9056, 0.2204], ["Ba", 0.431, 0.8505, 0.4117], ["O", 0.1757, 0.9428, 0.0306], ["Ba", 0.3036, 0.5183, 0.9973], ["O", 0.9686, 0.6164, 0.6538], ["Ba", 0.0265, 0.3108, 0.3987], ["O", 0.9486, 0.9813, 0.8333], ["O", 0.626, 0.7927, 0.381], ["Ba", 0.8211, 0.1248, 0.9052], ["Ba", 0.6248, 0.1918, 0.3011], ["O", 0.4103, 0.4348, 0.7125], ["Ba", 0.3439, 0.2911, 0.8439], ["O", 0.9083, 0.2954, 0.5651], ["O", 0.1874, 0.2106, 0.768], ["O", 0.1744, 0.9684, 0.7226], ["Sr", 0.8379, 0.3336, 0.163], ["O", 0.2037, 0.7116, 0.7362], ["O", 0.7212, 0.7675, 0.6319], ["O", 0.9095, 0.1659, 0.0707], ["O", 0.3727, 0.3461, 0.3939], ["O", 0.6646, 0.5871, 0.9066], ["O", 0.3943, 0.6649, 0.5005], ["Ba", 0.7632, 0.412, 0.4723], ["Ba", 0.0965, 0.9455, 0.3988], ["O", 0.3911, 0.692, 0.0014], ["Ba", 0.0692, 0.5955, 0.8249], ["O", 0.298, 0.1912, 0.2065], ["O", 0.1758, 0.4345, 0.8721], ["Sr", 0.7765, 0.8858, 0.4924], ["Sr", 0.6301, 0.6582, 0.5198], ["Sr", 0.2909, 0.5192, 0.4001], ["O", 0.368, 0.8443, 0.2355], ["O", 0.8002, 0.5201, 0.1573], ["Ba", 0.2636, 0.8037, 0.9058], ["Sr", 0.6336, 0.1451, 0.6895], ["Sr", 0.2663, 0.1729, 0.3874], ["O", 0.7434, 0.018, 0.3485], ["O", 0.3032, 0.5343, 0.2092], ["O", 0.1619, 0.2336, 0.5319], ["O", 0.7869, 0.035, 0.6268], ["O", 0.6434, 0.243, 0.5152], ["O", 0.5553, 0.0663, 0.1655], ["O", 0.7841, 0.6016, 0.4265], ["Ba", 0.7578, 0.8976, 0.7727], ["Ba", 0.9779, 0.0984, 0.6608], ["O", 0.441, 0.1554, 0.688], ["Sr", 0.7433, 0.6619, 0.2622], ["O", 0.4638, 0.4048, 0.9955], ["Ba", 0.1262, 0.0687, 0.8797], ["O", 0.9695, 0.8657, 0.5185], ["Ba", 0.8464, 0.6023, 0.986], ["Ba", 0.1716, 0.8057, 0.1661], ["Ba", 0.5715, 0.194, 0.0016], ["Ba", 0.9725, 0.6477, 0.4736], ["O", 0.637, 0.317, 0.1542], ["O", 0.8828, 0.751, 0.8574], ["O", 0.6311, 0.0253, 0.8541], ["O", 0.392, 0.119, 0.9524], ["Ba", 0.4055, 0.3459, 0.1999], ["Sr", 0.4278, 0.6815, 0.1818], ["O", 0.0392, 0.3596, 0.1544], ["Ba", 0.1155, 0.1801, 0.1435], ["Ba", 0.5635, 0.7471, 0.9385], ["O", 0.0967, 0.693, 0.0174]]}, "structure_after_r2scan": {"lattice_angstrom": [[11.415, -0.004, -0.603], [-0.004, 12.875, -0.753], [-0.603, -0.753, 13.662]], "sites_fractional": [["Ba", 0.5596, 0.4257, 0.8035], ["Sr", 0.8642, 0.3401, 0.7373], ["Ba", 0.3974, 0.0087, 0.1108], ["Ba", 0.9645, 0.364, 0.9953], ["Sr", 0.7631, 0.5991, 0.7348], ["Ba", 0.4031, 0.6289, 0.6976], ["Ba", 0.1542, 0.3438, 0.6263], ["Ba", 0.0706, 0.5454, 0.2241], ["O", 0.8802, 0.4899, 0.8658], ["Ba", 0.2302, 0.8256, 0.6031], ["O", 0.9692, 0.2254, 0.8388], ["O", 0.6807, 0.2581, 0.7771], ["Ba", 0.454, 0.3635, 0.5302], ["Sr", 0.6279, 0.5186, 0.0602], ["O", 0.6035, 0.5021, 0.6342], ["O", 0.0955, 0.0974, 0.2813], ["O", 0.1308, 0.5034, 0.4068], ["Ba", 0.9075, 0.9051, 0.9643], ["O", 0.4378, 0.8028, 0.8052], ["Sr", 0.4377, 0.9974, 0.8199], ["Ba", 0.8677, 0.1053, 0.2051], ["O", 0.2509, 0.9582, 0.4705], ["Ba", 0.9627, 0.8055, 0.7145], ["O", 0.8332, 0.2496, 0.3396], ["O", 0.634, 0.7019, 0.1357], ["Sr", 0.8104, 0.1324, 0.4647], ["Sr", 0.2894, 0.0902, 0.6134], ["O", 0.9879, 0.7419, 0.2365], ["Ba", 0.6588, 0.9077, 0.2452], ["Ba", 0.4668, 0.8856, 0.4697], ["O", 0.1304, 0.9762, 0.0346], ["Ba", 0.3006, 0.5854, 0.0179], ["O", 0.9268, 0.4983, 0.6485], ["Ba", 0.0761, 0.2985, 0.3752], ["O", 0.9451, 0.9781, 0.8218], ["O", 0.63, 0.7695, 0.3727], ["Ba", 0.7916, 0.13, 0.8811], ["Ba", 0.5744, 0.224, 0.304], ["O", 0.3363, 0.44, 0.7331], ["Ba", 0.3022, 0.3199, 0.8805], ["O", 0.9344, 0.2468, 0.5801], ["O", 0.1954, 0.2056, 0.7265], ["O", 0.2142, 0.9666, 0.7424], ["Sr", 0.8173, 0.3682, 0.2105], ["O", 0.1643, 0.6977, 0.7248], ["O", 0.7594, 0.7307, 0.6093], ["O", 0.8183, 0.2169, 0.0618], ["O", 0.469, 0.4638, 0.3877], ["O", 0.6247, 0.593, 0.8991], ["O", 0.4111, 0.7055, 0.5238], ["Ba", 0.7838, 0.3936, 0.5], ["Ba", 0.0462, 0.9043, 0.3671], ["O", 0.3688, 0.7974, 0.0572], ["Ba", 0.0782, 0.5519, 0.8124], ["O", 0.3536, 0.194, 0.2247], ["O", 0.1575, 0.4421, 0.9574], ["Sr", 0.7966, 0.8547, 0.4906], ["Sr", 0.6186, 0.6211, 0.4794], ["Sr", 0.3157, 0.5853, 0.3946], ["O", 0.4314, 0.9321, 0.2853], ["O", 0.8429, 0.5209, 0.1295], ["Ba", 0.2334, 0.8243, 0.8823], ["Sr", 0.6234, 0.1376, 0.6363], ["Sr", 0.2932, 0.0884, 0.3587], ["O", 0.8315, 0.9734, 0.357], ["O", 0.3018, 0.6059, 0.2121], ["O", 0.2698, 0.2304, 0.4974], ["O", 0.7725, 0.0116, 0.6012], ["O", 0.6242, 0.2311, 0.4942], ["O", 0.6234, 0.0794, 0.1721], ["O", 0.8063, 0.5462, 0.3955], ["Ba", 0.6628, 0.874, 0.7272], ["Ba", 0.9895, 0.0865, 0.6734], ["O", 0.4791, 0.0105, 0.6502], ["Sr", 0.7932, 0.661, 0.2614], ["O", 0.4422, 0.4363, 0.0072], ["Ba", 0.1461, 0.0922, 0.8798], ["O", 0.0063, 0.8205, 0.5267], ["Ba", 0.8648, 0.6409, 0.9907], ["Ba", 0.1534, 0.8162, 0.1286], ["Ba", 0.5851, 0.2032, 0.0374], ["Ba", 0.9871, 0.6087, 0.5133], ["O", 0.6067, 0.3546, 0.1744], ["O", 0.8133, 0.7648, 0.8451], ["O", 0.6421, 0.9776, 0.8962], ["O", 0.3686, 0.122, 0.9546], ["Ba", 0.3986, 0.4021, 0.1983], ["Sr", 0.4564, 0.7406, 0.2181], ["O", 0.0449, 0.3409, 0.1981], ["Ba", 0.1516, 0.1756, 0.1347], ["Ba", 0.5789, 0.7804, 0.9566], ["O", 0.0804, 0.7142, 0.9687]]}, "run_times": ["r²SCAN and HSE06 on the channel's crystal in our DFT code (4 atoms): 11 s on 16 vCPUs (Intel Xeon).", "melt and quench of the insulator on the channel with PET-MAD, 10 runs (277 atoms): 1,008 to 3,112 s each on 16 vCPUs (AMD EPYC).", "r²SCAN relaxation of the stack in our DFT code, 10 runs (367 atoms): 576 to 1,759 s each on 16 vCPUs (AMD EPYC, Intel Xeon).", "melt, quench and vibrations of the glass with PET-MAD, on its energy's gradient, 6 runs (92 atoms): 1,599 to 2,182 s each on 4 vCPUs (Intel Xeon).", "r²SCAN relaxation of the glass in our DFT code, 6 runs (92 atoms): 486 to 1,267 s each on 16 vCPUs (AMD EPYC, Intel Xeon).", "levels of the glass in our DFT code, once with HSE06 and twice with dielectric-dependent PBE0, 6 runs (92 atoms): 263 to 602 s each on 16 vCPUs (AMD EPYC, Intel Xeon)."]}